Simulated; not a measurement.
{"series": "added H, on bare Co(0001)", "what_changes": "the coverage", "about": "These values are gathered from the members' own records, and the series may have further members that aren't given here. A pair of members is compared in the methods that have both. The methods disagree on it if two put it in opposite orders, each by more than any stated margin, and it's otherwise too close to tell if one is within that margin. Signs are counted likewise. A percentage is null where the mean size is within the margin. Agreement between methods doesn't show that they're right.", "quantities": [{"quantity": "the mean energy of 1/2 H₂(g) → H(surface), in eV", "methods_and_checks": ["r²SCAN+rVV10, on the lowest structures that a search on learned potentials and DFT's relaxations found. A mean or a change counts from the starting surface. The cell keeps the untreated lattice, so a modified layer can be strained. Energies have no zero-point, thermal or spin–orbit terms, and none is a barrier. Against measurements, r²SCAN+rVV10 overbound atoms on metals by a mean 12% of their bonds (28% for halogens), where RPBE erred by 5%, and its shifts of levels were off by 38%. Both missed our marks."], "members": [{"member": "1.6 per nm², or 1/12 for each (1×1) cell of the unreconstructed face", "note": "The added atoms lie on the surface, and break none of its back bonds. Its own record lists a doubt.", "r²SCAN+rVV10": -0.63, "RPBE": -0.39, "rev-vdW-DF2": -0.53}, {"member": "4.8 per nm², or 1/4 for each (1×1) cell of the unreconstructed face", "note": "The added atoms lie on the surface, and break none of its back bonds.", "r²SCAN+rVV10": -0.63, "RPBE": -0.37, "rev-vdW-DF2": -0.52}, {"member": "6.3 per nm², or 1/3 for each (1×1) cell of the unreconstructed face", "note": "The added atoms lie on the surface, and break none of its back bonds.", "r²SCAN+rVV10": -0.63, "RPBE": -0.39, "rev-vdW-DF2": -0.54}, {"member": "9.5 per nm², or 1/2 for each (1×1) cell of the unreconstructed face", "note": "The added atoms lie on the surface, and break none of its back bonds.", "r²SCAN+rVV10": -0.61, "RPBE": -0.4, "rev-vdW-DF2": -0.56}, {"member": "14.3 per nm², or 3/4 for each (1×1) cell of the unreconstructed face", "note": "The added atoms lie on the surface, and break none of its back bonds.", "r²SCAN+rVV10": -0.56, "RPBE": -0.33, "rev-vdW-DF2": -0.49}, {"member": "19.0 per nm², or 1 for each (1×1) cell of the unreconstructed face", "note": "The added atoms lie on the surface, and break none of its back bonds. Its own record lists a doubt.", "r²SCAN+rVV10": -0.52, "RPBE": -0.3, "rev-vdW-DF2": -0.46}, {"member": "28.5 per nm², or 3/2 for each (1×1) cell of the unreconstructed face", "note": "Back bonds broken in the cell: 0. Added atoms that lie beneath a neighbour: 6. Its own record lists a doubt.", "r²SCAN+rVV10": -0.29, "RPBE": -0.1, "rev-vdW-DF2": -0.27}], "agreement": {"margin": 0.03, "RPBE against r²SCAN+rVV10": {"on_each_member's_sign": {"agree": 7, "disagree": 0}, "on_each_pair's_order": {"agree": 14, "disagree": 0, "too_close_to_tell": 7}, "mean_difference": 0.227, "mean_absolute_difference_as_percent_of_the_mean_size": 41.1, "mean_absolute_difference_in_changes_between_members_as_percent_of_their_mean_size": 22.1}, "rev-vdW-DF2 against r²SCAN+rVV10": {"on_each_member's_sign": {"agree": 7, "disagree": 0}, "on_each_pair's_order": {"agree": 13, "disagree": 0, "too_close_to_tell": 8}, "mean_difference": 0.0714, "mean_absolute_difference_as_percent_of_the_mean_size": 12.9, "mean_absolute_difference_in_changes_between_members_as_percent_of_their_mean_size": 30.5}}}, {"quantity": "the change of the work function, in eV", "methods_and_checks": [{"for": ["1.6 per nm², or 1/12 for each (1×1) cell of the unreconstructed face", "4.8 per nm², or 1/4 for each (1×1) cell of the unreconstructed face", "6.3 per nm², or 1/3 for each (1×1) cell of the unreconstructed face", "9.5 per nm², or 1/2 for each (1×1) cell of the unreconstructed face", "14.3 per nm², or 3/4 for each (1×1) cell of the unreconstructed face", "19.0 per nm², or 1 for each (1×1) cell of the unreconstructed face"], "about": "r²SCAN+rVV10, on the lowest structures that a search on learned potentials and DFT's relaxations found. A mean or a change counts from the starting surface. The cell keeps the untreated lattice, so a modified layer can be strained. Energies have no zero-point, thermal or spin–orbit terms, and none is a barrier. Against measurements, r²SCAN+rVV10 overbound atoms on metals by a mean 12% of their bonds (28% for halogens), where RPBE erred by 5%, and its shifts of levels were off by 38%. Both missed our marks."}, {"for": ["28.5 per nm², or 3/2 for each (1×1) cell of the unreconstructed face"], "about": "r²SCAN+rVV10, on the lowest structures that a search on learned potentials and DFT's relaxations found. A mean or a change counts from the starting surface. The cell keeps the untreated lattice, so a modified layer can be strained. Energies have no zero-point, thermal or spin–orbit terms, and none is a barrier. Against measurements, r²SCAN+rVV10 overbound atoms on metals by a mean 12% of their bonds (28% for halogens), where RPBE erred by 5%, and its shifts of levels were off by 38%. Both missed our marks. A rebuilt layer's shift of levels depends on the structure that its search ended in, which all the methods share. In 76 such layers a second search moved it by a mean 22% (0.24 eV) in r²SCAN+rVV10, and by up to 2 eV, with a change of sign. It moved 78 plain overlayers' shifts by a mean 4%, and seven of those by 0.05 to 0.5 eV."}], "members": [{"member": "1.6 per nm², or 1/12 for each (1×1) cell of the unreconstructed face", "note": "Its own record lists a doubt.", "r²SCAN+rVV10": -0.02, "RPBE": -0.01, "rev-vdW-DF2": -0.01}, {"member": "4.8 per nm², or 1/4 for each (1×1) cell of the unreconstructed face", "r²SCAN+rVV10": -0.08, "RPBE": -0.04, "rev-vdW-DF2": -0.05}, {"member": "6.3 per nm², or 1/3 for each (1×1) cell of the unreconstructed face", "r²SCAN+rVV10": -0.07, "RPBE": -0.02, "rev-vdW-DF2": -0.03}, {"member": "9.5 per nm², or 1/2 for each (1×1) cell of the unreconstructed face", "r²SCAN+rVV10": -0.03, "RPBE": 0.02, "rev-vdW-DF2": 0.0}, {"member": "14.3 per nm², or 3/4 for each (1×1) cell of the unreconstructed face", "r²SCAN+rVV10": -0.07, "RPBE": -0.01, "rev-vdW-DF2": -0.05}, {"member": "19.0 per nm², or 1 for each (1×1) cell of the unreconstructed face", "note": "Its own record lists a doubt.", "r²SCAN+rVV10": -0.21, "RPBE": -0.12, "rev-vdW-DF2": -0.16}, {"member": "28.5 per nm², or 3/2 for each (1×1) cell of the unreconstructed face", "note": "Its own record lists a doubt.", "r²SCAN+rVV10": -0.18, "RPBE": -0.09, "rev-vdW-DF2": -0.13}], "agreement": {"margin": 0.03, "RPBE against r²SCAN+rVV10": {"on_each_member's_sign": {"agree": 3, "disagree": 0, "too_close_to_tell": 4}, "on_each_pair's_order": {"agree": 12, "disagree": 0, "too_close_to_tell": 9}, "mean_difference": 0.0557, "mean_absolute_difference_as_percent_of_the_mean_size": 59.1, "mean_absolute_difference_in_changes_between_members_as_percent_of_their_mean_size": 39.8}, "rev-vdW-DF2 against r²SCAN+rVV10": {"on_each_member's_sign": {"agree": 4, "disagree": 0, "too_close_to_tell": 3}, "on_each_pair's_order": {"agree": 14, "disagree": 0, "too_close_to_tell": 7}, "mean_difference": 0.0329, "mean_absolute_difference_as_percent_of_the_mean_size": 34.8, "mean_absolute_difference_in_changes_between_members_as_percent_of_their_mean_size": 21.6}}}, {"quantity": "the energy to take off Co(g), in eV", "methods_and_checks": ["r²SCAN+rVV10. Each value is one local removal from the lowest structure that a search found, with ligands from within 5 Å. What stays behind was only relaxed, so a value is an upper bound, and can jump by several eV between members with the atom that was within reach and how well its hole heals. All the methods share those structures, so their agreement doesn't make such a jump a trend in etching. None has been checked against a measurement. The cell keeps the untreated lattice, so a modified layer can be strained. Energies have no zero-point, thermal or spin–orbit terms, and none is a barrier."], "members": [{"member": "1.6 per nm², or 1/12 for each (1×1) cell of the unreconstructed face", "note": "Bonds cut: 9 Co–Co and 1 Co–H. Its own record lists a doubt.", "r²SCAN+rVV10": 6.22, "RPBE": 5.49, "rev-vdW-DF2": 6.41}, {"member": "4.8 per nm², or 1/4 for each (1×1) cell of the unreconstructed face", "note": "Bonds cut: 9 Co–Co and 1 Co–H.", "r²SCAN+rVV10": 6.36, "RPBE": 5.61, "rev-vdW-DF2": 6.56}, {"member": "6.3 per nm², or 1/3 for each (1×1) cell of the unreconstructed face", "note": "Bonds cut: 9 Co–Co and 1 Co–H.", "r²SCAN+rVV10": 6.36, "RPBE": 5.62, "rev-vdW-DF2": 6.57}, {"member": "9.5 per nm², or 1/2 for each (1×1) cell of the unreconstructed face", "note": "Bonds cut: 9 Co–Co and 2 Co–H. Its own record lists a doubt.", "r²SCAN+rVV10": 6.42, "RPBE": 5.7, "rev-vdW-DF2": 6.65}, {"member": "14.3 per nm², or 3/4 for each (1×1) cell of the unreconstructed face", "note": "Bonds cut: 9 Co–Co and 2 Co–H. Its own record lists a doubt.", "r²SCAN+rVV10": 6.23, "RPBE": 5.55, "rev-vdW-DF2": 6.53}, {"member": "19.0 per nm², or 1 for each (1×1) cell of the unreconstructed face", "note": "Bonds cut: 9 Co–Co and 3 Co–H. Its own record lists a doubt.", "r²SCAN+rVV10": 6.3, "RPBE": 5.67, "rev-vdW-DF2": 6.61}, {"member": "28.5 per nm², or 3/2 for each (1×1) cell of the unreconstructed face", "note": "Bonds cut: 9 Co–Co and 6 Co–H. Its own record lists a doubt.", "r²SCAN+rVV10": 5.37, "RPBE": 4.75, "rev-vdW-DF2": 5.66}], "agreement": {"margin": 0.03, "all methods": {"on_each_member's_sign": {"agree": 7, "disagree": 0}, "on_each_pair's_order": {"agree": 15, "disagree": 2, "too_close_to_tell": 4}}, "RPBE against r²SCAN+rVV10": {"on_each_member's_sign": {"agree": 7, "disagree": 0}, "on_each_pair's_order": {"agree": 16, "disagree": 2, "too_close_to_tell": 3}, "mean_difference": -0.696, "mean_absolute_difference_as_percent_of_the_mean_size": 11.3, "mean_absolute_difference_in_changes_between_members_as_percent_of_their_mean_size": 18.5}, "rev-vdW-DF2 against r²SCAN+rVV10": {"on_each_member's_sign": {"agree": 7, "disagree": 0}, "on_each_pair's_order": {"agree": 16, "disagree": 2, "too_close_to_tell": 3}, "mean_difference": 0.247, "mean_absolute_difference_as_percent_of_the_mean_size": 4.0, "mean_absolute_difference_in_changes_between_members_as_percent_of_their_mean_size": 18.0}}}]}